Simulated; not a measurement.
{"formula": "C10H10N4O3", "space_group": "C2", "property": "electric field gradients and quadrupole couplings", "method": {"name": "r²SCAN+rVV10", "program": "dft", "known_error": "In our tests on 74 crystals, 83 quadrupole couplings of various elements lay typically 10% from the measured ones, and within 25% four times in five, though small ones can be far off."}, "notes": ["The gradients are for atoms at rest. Vzz is the tensor's principal value of largest size. A coupling is the size of eQVzz/h, for the isotope's tabulated quadrupole moment Q (Stone, IAEA, INDC(NDS)-0833, 2021). A site's number counts its element's sites in the structure's order.", "Our tests had no ²H, and no ¹⁴N in a molecule. Where water or a CH₃, NH₃ or NH₄ group turns, a measured coupling is an average, and can be far smaller.", "The remaining notes are on the crystal's structure and ground state.", "In a crystal of molecules, the gap in r²SCAN+rVV10 was typically 35 to 45% narrower than by G₀W₀ in our tests."], "caution": "Some of these results are doubtful; see the notes after them.", "structure": {"cell": {"a": 13.729, "b": 6.226, "c": 11.284, "beta": 90.28}, "sites": [["C", "4c", 0.0023, 0, 0.182], ["C", "4c", 0.0645, 0.547, 0.6207], ["C", "4c", 0.0764, 0.8548, 0.2236], ["C", "4c", 0.0963, 0.6695, 0.1566], ["C", "4c", 0.1101, 0.4929, 0.7351], ["C", "4c", 0.1274, 0.889, 0.3304], ["C", "4c", 0.1467, 0.3013, 0.8989], ["C", "4c", 0.1645, 0.5222, 0.195], ["C", "4c", 0.1973, 0.7394, 0.3682], ["C", "4c", 0.2155, 0.5579, 0.3005], ["H", "4c", -0.0146, 0.5386, 0.6271], ["H", "4c", 0.0343, 0.965, 0.9013], ["H", "4c", 0.0861, 0.7083, 0.5944], ["H", "4c", 0.06, 0.1484, 0.3608], ["H", "4c", 0.0565, 0.6444, 0.0745], ["H", "4c", 0.0884, 0.4344, 0.5526], ["H", "4c", 0.1792, 0.3782, 0.1445], ["H", "4c", 0.2161, 0.1669, 0.5012], ["H", "4c", 0.251, 0.5405, 0.9473], ["H", "4c", 0.2307, 0.9422, 0.6701], ["O", "4c", 0.1111, 0.0609, 0.4008], ["O", "4c", 0.1483, 0.1604, 0.976], ["O", "4c", 0.2435, 0.786, 0.4714], ["N", "4c", 0.0197, 0.1675, 0.7558], ["N", "4c", 0.0883, 0.3077, 0.7965], ["N", "4c", 0.1761, 0.6037, 0.7908], ["N", "4c", 0.1977, 0.4863, 0.8908]], "relaxed_in": "r²SCAN+rVV10", "starting_structure": "a measured one from the Crystallography Open Database"}, "values": {"sites": {"C1": {"Vzz_1e21_V_per_m2": 3.42, "asymmetry": 0.53}, "C2": {"Vzz_1e21_V_per_m2": 1.23, "asymmetry": 0.24}, "C3": {"Vzz_1e21_V_per_m2": 1.43, "asymmetry": 0.67}, "C4": {"Vzz_1e21_V_per_m2": 2.23, "asymmetry": 0.49}, "C5": {"Vzz_1e21_V_per_m2": -2.39, "asymmetry": 0.2}, "C6": {"Vzz_1e21_V_per_m2": -2.98, "asymmetry": 0.4}, "C7": {"Vzz_1e21_V_per_m2": -1.46, "asymmetry": 0.43}, "C8": {"Vzz_1e21_V_per_m2": 2.77, "asymmetry": 0.15}, "C9": {"Vzz_1e21_V_per_m2": -3.07, "asymmetry": 0.39}, "C10": {"Vzz_1e21_V_per_m2": 2.54, "asymmetry": 0.26}, "H1": {"Vzz_1e21_V_per_m2": 2.77, "asymmetry": 0.03, "isotope": "2H", "quadrupole_coupling_size_MHz": 0.192, "highest_NQR_line_MHz": 0.145}, "H2": {"Vzz_1e21_V_per_m2": 2.69, "asymmetry": 0.07, "isotope": "2H", "quadrupole_coupling_size_MHz": 0.186, "highest_NQR_line_MHz": 0.143}, "H3": {"Vzz_1e21_V_per_m2": 2.8, "asymmetry": 0.04, "isotope": "2H", "quadrupole_coupling_size_MHz": 0.193, "highest_NQR_line_MHz": 0.147}, "H4": {"Vzz_1e21_V_per_m2": 2.81, "asymmetry": 0.22, "isotope": "2H", "quadrupole_coupling_size_MHz": 0.194, "highest_NQR_line_MHz": 0.156}, "H5": {"Vzz_1e21_V_per_m2": 2.93, "asymmetry": 0.08, "isotope": "2H", "quadrupole_coupling_size_MHz": 0.203, "highest_NQR_line_MHz": 0.156}, "H6": {"Vzz_1e21_V_per_m2": 2.78, "asymmetry": 0.04, "isotope": "2H", "quadrupole_coupling_size_MHz": 0.192, "highest_NQR_line_MHz": 0.146}, "H7": {"Vzz_1e21_V_per_m2": 2.86, "asymmetry": 0.05, "isotope": "2H", "quadrupole_coupling_size_MHz": 0.197, "highest_NQR_line_MHz": 0.151}, "H8": {"Vzz_1e21_V_per_m2": 3.67, "asymmetry": 0.12, "isotope": "2H", "quadrupole_coupling_size_MHz": 0.253, "highest_NQR_line_MHz": 0.197}, "H9": {"Vzz_1e21_V_per_m2": 2.84, "asymmetry": 0.2, "isotope": "2H", "quadrupole_coupling_size_MHz": 0.196, "highest_NQR_line_MHz": 0.157}, "H10": {"Vzz_1e21_V_per_m2": 2.86, "asymmetry": 0.06, "isotope": "2H", "quadrupole_coupling_size_MHz": 0.197, "highest_NQR_line_MHz": 0.151}, "O1": {"Vzz_1e21_V_per_m2": 14.0, "asymmetry": 0.68, "isotope": "17O", "quadrupole_coupling_size_MHz": 8.64, "highest_NQR_line_MHz": 2.41}, "O2": {"Vzz_1e21_V_per_m2": -12.1, "asymmetry": 0.97, "isotope": "17O", "quadrupole_coupling_size_MHz": 7.5, "highest_NQR_line_MHz": 1.99}, "O3": {"Vzz_1e21_V_per_m2": 15.5, "asymmetry": 0.74, "isotope": "17O", "quadrupole_coupling_size_MHz": 9.6, "highest_NQR_line_MHz": 2.65}, "N1": {"Vzz_1e21_V_per_m2": -9.06, "asymmetry": 0.9, "Vzz_axis": "at 41° to its shortest bond (to C)", "isotope": "14N", "quadrupole_coupling_size_MHz": 4.48, "highest_NQR_line_MHz": 4.37}, "N2": {"Vzz_1e21_V_per_m2": -8.09, "asymmetry": 0.63, "Vzz_axis": "at 90° to its shortest bond (to N)", "isotope": "14N", "quadrupole_coupling_size_MHz": 4.0, "highest_NQR_line_MHz": 3.64}, "N3": {"Vzz_1e21_V_per_m2": -8.33, "asymmetry": 0.98, "isotope": "14N", "quadrupole_coupling_size_MHz": 4.12, "highest_NQR_line_MHz": 4.1}, "N4": {"Vzz_1e21_V_per_m2": -8.03, "asymmetry": 0.71, "Vzz_axis": "at 89° to the line to its nearest atom, an H", "isotope": "14N", "quadrupole_coupling_size_MHz": 3.97, "highest_NQR_line_MHz": 3.68}}}, "ground_state": {"method": "r²SCAN+rVV10", "program": "dft", "energy_above_hull_meV_per_atom": 257, "magnetic_order": "none"}, "notes_on_the_results": {"notes": ["By Löwdin's projections, N1's p orbital along the axis of Vzz holds 1.53 electrons, and the two across it 1.14 each on average; N2's p orbital along the axis of Vzz holds 1.52 electrons, and the two across it 1.14 each on average; N3's p orbital along the axis of Vzz holds 1.53 electrons, and the two across it 1.12 each on average. These counts move charge from anions to cations, so they compare only between sites with like neighbours, and to about 0.03 electron. In our tests such counts followed large changes of a gradient, but not always those of about 10%.", "Where the asymmetry is near 1, Vzz's sign and axis say little.", "The remaining notes are on the crystal's structure and ground state.", "Its volume ends 7% smaller than in the measured structure from which it began. The calculation leaves out thermal and zero-point expansion."]}, "run_times": {"this_property": ["r²SCAN+rVV10 single point with electric field gradients (54 atoms, 96 k-points): 31 s on 16 vCPUs (AMD EPYC).", "r²SCAN+rVV10 single point (54 atoms, 96 k-points): 48 s on 16 vCPUs (AMD EPYC).", "Together these used 21 vCPU-minutes."]}}